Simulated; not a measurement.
{"formula": "SrMnRhO6", "space_group": "P312", "property": "effective masses", "method": {"name": "r²SCAN without spin–orbit coupling or phonons, as the bare bands' conductivity masses, averaged over each edge's carriers at 300 K", "program": "The DFT code and BoltzTraP2 26.3.1", "known_error": "Our tests don't cover masses that fail their checks, or that are from a gap under 0.1 eV."}, "notes": ["Carrier masses, by BoltzTraP2 on the DFT code's bands in r²SCAN without spin–orbit coupling, whose gap is 0.06 eV. They are averaged over the carriers in all of a band edge's valleys at 300 K, with one relaxation time. Below, k is in the reciprocal axes of the conventional cell. The figures in these notes are only a guide, and aren't given as values.", "The remaining notes are on the crystal's structure and ground state.", "r²SCAN can choose the wrong magnetic order, or give one to a crystal that really has none."], "caution": "Some of these results are doubtful; see the notes after them.", "structure": {"cell": {"a": 5.054, "c": 5.34}, "sites": [["Sr", "1a", 0, 0, 0], ["Mn", "1d", "1/3", "2/3", 0.5], ["Rh", "1f", "2/3", "1/3", 0.5], ["O", "6l", 0.0074, 0.3835, 0.6963]], "relaxed_in": "r²SCAN", "starting_structure": "a calculated one from the Alexandria database"}, "values": {"electron_mass_mₑ": null, "hole_mass_mₑ": null}, "ground_state": {"method": "r²SCAN", "program": "dft", "energy_above_hull_meV_per_atom": 80, "magnetic_order": "ferrimagnetic"}, "notes_on_the_results": {"notes": ["Electrons, whose edge lies at Γ: 3.42 mₑ in the ab plane and 1.03 along c, with a harmonic mean of 1.92. Their density-of-states mass, that of one band with both spins which would hold as many carriers as all their valleys do, is 1.31 mₑ. At the edge's own wavevector, the next band of its spin lies 0.63 eV higher. Among the states within 0.1 eV of the edge, that vertical distance falls to about 0.46 eV. The other spin's edge lies about 2.25 eV higher.", "Holes, whose edge lies at a point near k = (0.67, −0.33, 0.03): 1.25 mₑ in the ab plane and 2.57 along c, with a harmonic mean of 1.51. Their density-of-states mass, that of one band with both spins which would hold as many carriers as all their valleys do, is 1.46 mₑ. At the edge's own wavevector, the next band of its spin lies 0.55 eV lower. Among the states within 0.1 eV of the edge, that vertical distance falls to about 0.29 eV. The other spin's edge lies about 0.16 eV lower.", "With a gap under 0.1 eV the masses are unsure, since a slight error in the levels could close it, or change a light mass greatly.", "The remaining notes are on the crystal's structure and ground state.", "Without a U, the gap in r²SCAN of a compound with moments on an open d shell can be several times too narrow.", "The ground state leaves out spin–orbit coupling, which is strong on Rh, and can change or remove the moments, and with them the order and any gap."]}, "run_times": {"this_property": ["r²SCAN single point with band energies, 6 runs (9 atoms, 10×10×10 k-mesh, spin-polarised): from 19 s (bands at 72 k-points) to 29 s (bands at 320 k-points) on 16 vCPUs (AMD EPYC), summing to 2.3 min.", "BoltzTraP2, band interpolation and Boltzmann transport (9 atoms, 4 bands, 284 irreducible k-points): 7 s on 4 vCPUs (AMD EPYC).", "Together these used 38 vCPU-minutes."]}}